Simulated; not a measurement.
{"formula": "Mg3BiSb", "space_group": "P2_1/m", "property": "spin–orbit splittings at the band edges", "method": {"name": "r²SCAN with spin–orbit coupling", "program": "dft", "known_error": "In our tests on 11 semiconductors with no atom heavier than tellurium, r²SCAN's split-off energies were typically 5% under the measured ones (in Carrier and Wei, arXiv:cond-mat/0403409), while its gaps are usually too narrow, and its spin splittings have had only one test against measurement (Sakano et al., arXiv:1205.3005)."}, "notes": ["The bands, and so the gap, were made self-consistent with spin–orbit coupling, with no atom moved.", "The crystal has an inversion, which with time reversal keeps every level twofold, so no band's spins are split.", "Coordinates of k are in the reciprocal axes of the conventional cell.", "The remaining notes are on the crystal's structure and ground state.", "The ground state's two gaps alone don't show whether spin–orbit coupling has inverted the bands.", "Without spin–orbit coupling, the gap in r²SCAN+rVV10 of a compound of Pb, Bi or Po can be far wider than the real one, as it is in PbTe and Bi₂Te₃.", "With spin–orbit coupling a gap in r²SCAN+rVV10 is usually too narrow, unless the bands are inverted, so it needn't be nearer the real one than the gap without."], "caution": "Some of these results are doubtful; see the notes after them.", "values": {"r²SCAN_gap_without_the_coupling_eV": 0.6, "r²SCAN_gap_with_the_coupling_eV": 0.38, "valence_top_at": "Γ", "conduction_bottom_at": "Γ", "valence_spin_splitting_meV": 0, "valence_spin_splitting_coefficient_α_eV_Å": 0, "conduction_spin_splitting_meV": 0, "conduction_spin_splitting_coefficient_α_eV_Å": 0}, "structure": {"cell": {"a": 6.697, "b": 4.703, "c": 9.399, "beta": 92.25}, "sites": [["Mg", "2e", 0.0009, 0.25, 0.1502], ["Mg", "2e", 0.4782, 0.25, 0.622], ["Mg", "2e", 0.5141, 0.25, 0.139], ["Bi", "2e", 0.77, 0.25, 0.3965], ["Sb", "2e", 0.7499, 0.25, 0.8874]], "relaxed_in": "r²SCAN+rVV10", "starting_structure": "a calculated one from the Alexandria database"}, "ground_state": {"method": "r²SCAN+rVV10", "program": "dft", "energy_above_hull_meV_per_atom": 31, "magnetic_order": "none"}, "notes_on_the_results": {"notes": ["In so narrow a gap the coupling may have inverted the bands, which this calculation doesn't check.", "Without the coupling, the valence edge at the zone-boundary point k = (0, 0, 0.5) has three levels within 1.11 eV. With it, the second pair of levels there lies 834 meV lower than the first, and the third 1.34 eV lower. The closest fit to one threefold level has a split-off energy of 592 meV. That doesn't count as a value, since levels so far apart may be unrelated, and fit by chance.", "Without the coupling, the conduction edge isn't a threefold level that lies clear of the other bands, so it gets no split-off energy.", "The remaining notes are on the crystal's structure and ground state.", "Another structure of this formula, one from the Materials Project in space group P3m1, lies 26 meV per atom below the crystal."]}, "run_times": {"this_property": ["r²SCAN single point, 2 runs (10 atoms): 7 s (36 k-points) and 12 s (140 k-points) on 4 vCPUs (AMD EPYC).", "r²SCAN single point with band energies (10 atoms, 80 k-points, bands at 140 k-points): 11 s on 16 vCPUs (AMD EPYC).", "r²SCAN single point with band energies, 2 runs (10 atoms, 80 k-points): 9 s (bands at 10 k-points) and 11 s (bands at 20 k-points) on 4 vCPUs (AMD EPYC).", "r²SCAN+SOC single point with band energies (10 atoms, 48 k-points, with a search for the band edges over many further k-points): 11 s on 16 vCPUs (AMD EPYC).", "Together these used 8.5 vCPU-minutes."]}}